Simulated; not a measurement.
{"formula": "Ce3Ag4Ge4", "space_group": "Immm", "property": "magnetic moments under pressure", "method": {"name": "r²SCAN, from cells of slightly less and more volume with the shape and atoms relaxed, at 0 K", "program": "dft", "known_error": "In our tests of r²SCAN on three strongly magnetic metals, the net moment's fall with pressure was within 12% of the measured one in two of them, but three times too small in YFe₂, and in 29 crystals whose d ln m/d ln V was 1 or more, another meta-GGA found no magnetic order in half, and typically differed by a factor of two in the rest."}, "notes": ["The remaining notes are on the crystal's structure and ground state.", "r²SCAN leaves the 4f electron of trivalent Ce at the Fermi level, which can make an insulator a metal. A partly filled 4f shell has several states in r²SCAN, and a calculation can end in one that is up to 0.1 eV per atom above the lowest.", "r²SCAN can give a metal moments that are too large, or that the real one lacks, and can choose the wrong order."], "caution": "Some of these results are doubtful; see the notes after them.", "structure": {"cell": {"a": 4.482, "b": 7.152, "c": 14.836}, "sites": [["Ce", "2a", 0, 0, 0], ["Ce", "4j", 0.5, 0, 0.3698], ["Ag", "8l", 0, 0.3065, 0.3332], ["Ge", "4h", 0, 0.1785, 0.5], ["Ge", "4i", 0, 0, 0.2166]], "relaxed_in": "r²SCAN", "starting_structure": "a calculated one from the Materials Project"}, "values": {"log_moment_slope_with_log_volume": null, "hydrostatic_bulk_modulus_GPa": null}, "ground_state": {"method": "r²SCAN", "program": "dft", "energy_above_hull_meV_per_atom": 0, "magnetic_order": "antiferromagnetic", "kind_of_order_is_decided_in_this_method": false}, "notes_on_the_results": {"notes": ["Under pressure the cell's shape doesn't follow smoothly, so the numbers that follow may be far off, and don't count as results. With 2% less and more volume (steps of 0.02 in ln V), and the shape and atoms relaxed, in the same magnetic order, the pressure changes by +1.71 and −1.52 GPa, which is a bulk modulus of 80.7 GPa. Each 1% of volume changes a by 0.31%, b by 0.37% and c by 0.32%. The integral of the spin density's size, which is 0.30 μB per atom, changes by −1.17% when squeezed and by +1.05% when stretched, but some spins turn over, so no slope is given.", "Its elastic constants didn't settle whether the structure is mechanically stable, and these results are for it with its symmetry kept.", "The remaining notes are on the crystal's structure and ground state.", "One compound that might be among its lowest competing phases, Ce₁₁Ag₁₂Ge₁₆ (structure by analogy, space group Immm, with 39 atoms in its primitive cell), went uncalculated, so the energy above the hull may be too low.", "The magnetic order is undecided, since the lowest states are too close to rank with confidence."]}, "run_times": {"this_property": ["r²SCAN relaxation in a fixed cell, with its SCF unconverged, 11 runs (22 atoms, 192 k-points, spin-polarised): 9.3 to 13 min each on 16 vCPUs (AMD EPYC), summing to 1.9 h.", "r²SCAN relaxation in a fixed cell, 11 runs (22 atoms, 192 k-points, spin-polarised): from 71 min (3 steps) to 3.7 h (12 steps) on 32 vCPUs (AMD EPYC), summing to 28 h.", "Together these used 920 vCPU-hours."]}}